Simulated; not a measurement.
{"formula": "Cs2KMnF6", "space_group": "Fm-3m", "property": "the elastic constants, and the bulk, shear and Young's moduli", "method": {"name": "small strains, starting from the crystal as relaxed in r²SCAN", "program": "VASP 6.6.1", "run_in": "r²SCAN", "as_run": ["VASP strained the relaxed crystal, in r²SCAN."], "in_general": "The cell is strained slightly along each independent direction, its atoms are relaxed, and the elastic constants are read from the stresses, in the ground state's own method and magnetic order. The moduli are Hill's means for a dense polycrystal at 0 K. They say how a perfect crystal gives at first, and nothing of when it yields or breaks. Our DFT code, VASP or ABINIT gives the forces and stresses, and our own scripts fit the constants to them. Outside our DFT code they also relax the atoms, and they correct VASP's stress for its cutoff."}, "notes": ["VASP strained the relaxed crystal, in r²SCAN."], "caution": "Some of these results are doubtful; see the notes after them.", "values": {"bulk_modulus_in_GPa": null, "shear_modulus_in_GPa": null, "Young's_modulus_in_GPa": null}, "structure": {"cell": {"a": 9.029}, "sites": [["Cs", "8c", 0.25, 0.25, 0.25], ["K", "4a", 0, 0, 0], ["Mn", "4b", 0.5, 0.5, 0.5], ["F", "24e", 0.2847, 0, 0]], "relaxed_in": "r²SCAN", "starting_structure": "a calculated one from the Materials Project"}, "notes_on_the_results": {"notes": ["Stiffness: no reliable result. A strained cell lies 0.5 meV per atom lower than it would if its stress were linear in the strain, so the stresses give no reliable elastic constants. That can happen where a strain lets an open shell's orbitals or spins settle into another state, or where the crystal is near an instability.", "A linear fit to the stresses all the same gives, in GPa, C₁₁ = 3.5, C₁₂ = 54.6, C₄₄ = 15.7 (atoms relaxed under strains of about 1%, averaged over magnetic domains). By those the crystal would be mechanically unstable. These numbers may be far off, and don't count as results."]}, "run_times": {"this_calculation": ["The learned potential PET-OMat, finite-difference Hessian to precondition DFT's relaxation, 5 runs (10 atoms): 11 to 12 s each on 4 vCPUs (Intel Xeon), summing to 58 s.", "VASP, r²SCAN relaxation in a fixed cell for the elastic constants, 5 runs (10 atoms, 5×5×5 k-mesh, spin-polarised): from 3.5 min (1 step) to 39 min (11 steps) on 16 vCPUs, summing to 1.7 h.", "Together these used 27 vCPU-hours."]}}